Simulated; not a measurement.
{"formula": "ZrPdZn", "space_group": "Immm", "property": "optical response and colour of a metal", "method": {"name": "r²SCAN", "program": "our DFT code", "known_error": "In our tests on 21 metals, its reflectance near 633 nm missed the measured one by 4 percentage points in the median, but by 19 to 28 in copper, TiN and AuAl₂, and in an earlier test by 38 in VN."}, "notes": ["The spectrum is that of independent particles, without local fields or spin–orbit coupling. The free electrons' damping isn't calculated, but taken as 0.1 eV. The transitions between bands are smeared by 0.1 eV, and their lifetimes, which would smooth peaks and dips, are left out.", "A reflectance is a flat surface's at normal incidence, and the colour is that of its mirror reflection in daylight. They and ε are means over polarisations. The film is free-standing and has that mean ε, and the sunlight is AM1.5G. The sphere is far smaller than the wavelength, and a value for a range is a mean over photon energy.", "The lowest plasmon is taken as the first energy at which ε₁ rises through zero with an ε₂ under 2, or under 5 if that zero is sharp. The strongest peak of energy loss can lie far higher. Over 8 eV ε₁ often grazes zero, so the plasmon can be many eV wide, and another zero could have counted. Its energy hasn't been tested against measurement."], "caution": "The crystal's structure or ground state is in some doubt; see the notes after the results.", "structure": {"cell": {"a": 4.483, "b": 5.614, "c": 7.925}, "sites": [["Zr", "4g", 0, 0.2543, 0], ["Pd", "4i", 0, 0, 0.326], ["Zn", "4j", 0.5, 0, 0.1625]], "relaxed_in": "r²SCAN", "starting_structure": "a calculated one from the Alexandria database"}, "values": {"unscreened_plasma_energy_of_free_electrons_eV": 4.6, "least_unscreened_plasma_energy_over_polarisations_eV": 3.96, "polarisation_of_plasmon_and_onset": "along b", "lowest_plasmon_eV": 13.45, "interband_onset_eV": null, "reflectance_percent": {"450 nm": 56, "550 nm": 57, "633 nm": 61, "650 nm": 61}, "permittivity_at_633_nm": {"ε1": -7.5, "ε2": 27}, "interband_ε2": {"0.5 eV": 59, "0.75 eV": 33, "1 eV": 28, "1.25 eV": 29, "1.5 eV": 37, "2 eV": 26, "3 eV": 14, "5 eV": 8.6}, "plasmonic_quality_−ε1/ε2_at_633_nm": 0.28, "colour_CIELAB": {"L*": 81, "a*": 1, "b*": 2, "C*": 2}, "sunlight_absorbed_by_an_opaque_piece_percent": 39, "daylight_through_a_10_nm_film_percent": 20, "width_of_hyperbolic_range_eV": 0.0, "absorption_of_a_small_sphere_in_water_um2_per_um3": {"400 to 700 nm": 14, "700 to 1350 nm": 4.6}, "mean_interband_ε2_from_800_to_2500_nm": 34}, "ground_state": {"method": "r²SCAN", "program": "our DFT code", "energy_above_hull_meV_per_atom": 24, "magnetic_order": "none"}, "repeats": [{"of": "a metal's optical spectrum", "report": ["Where the record gives no value, any figure that this repeat has for it isn't a value either.", "Optical spectrum by independent particles, in VASP with r²SCAN, on the structure that r²SCAN relaxed in our DFT code, without local fields or spin–orbit coupling. It takes from our DFT code what the highest bands add to ε₁. The free electrons' damping isn't calculated, but taken as 0.1 eV. VASP smears the transitions by 0.25 eV, against 0.1 in our DFT code, so more of the lowest ones' absorption can show at 0.5 eV.", "The free electrons' plasma energy is 4.55 eV (4.3 along a, 5.4 along b and 3.9 along c). The plasmon is given for light polarised along b, where the crystal conducts best. That polarisation's ε₁ first rises through zero at 0.94 eV, but with an ε₂ of 40 that is too damped to count as a plasmon. The lowest zero that is sharp, or has little loss, is the plasmon at 13.51 eV.", "The transitions between bands give a mean ε₂ of 58 at 0.5 eV, 29 at 1 eV, 27 at 2 eV, 14 at 3 eV and 8.5 at 5 eV. For light polarised along b, their ε₂ is already over 1 at 0.3 eV, the lowest energy that is looked at, so no onset is given. A clear window, in which it stays under 1 just above the plasmon, is looked for only where the plasmon lies under 5 eV.", "At 633 nm (1.96 eV) the mean ε is −6.2 + 28i, so that −ε₁/ε₂ is 0.22, and a flat surface reflects 60%, as a mean over polarisations. By axis, ε is −2.8 + 16i along a, −15 + 46i along b and −0.62 + 21i along c. By axis it reflects 54% along a, 72% along b and 55% along c, a contrast of 18 points.", "It reflects 56% at 450 nm, 58% at 550 nm and 61% at 650 nm. In daylight that is a lightness L* of 81, with a* = 1 (red is positive and green negative) and b* = 2 (yellow is positive and blue negative), for a chroma of 2.", "An opaque piece absorbs 39% of sunlight (AM1.5G), and a free film 10 nm thick, with its ε averaged over directions, would pass 19% of daylight.", "A sphere of it in water, far smaller than the wavelength, has a cross-section for absorption, in μm² for each μm³, of 14 from 400 to 700 nm and 4.6 from 700 to 1350 nm, as means over photon energy. It has no strong, clear peak between 0.5 and 5 eV, but rises to 60 by 5 eV. The sphere's plasmon needs ε₁ near −3.5 and a small ε₂.", "From 800 to 2500 nm the transitions between bands give a mean ε₂ of 35. Within that range their ε₂ is 58 at 0.5 eV, 37 at 0.75 eV, 29 at 1 eV, 32 at 1.25 eV and 35 at 1.5 eV.", "From 3.82 eV to 4.40 eV, ε₁ is negative for one polarisation and positive for another, and that is the widest of several such stretches. But to count as hyperbolic it has to be larger in size than ε₂ in both, and no such range is 0.05 eV wide. Within that stretch it comes nearest at 4.10 eV, where ε is 1.1 + 9.8i along a, −3.7 + 7.2i along b and −0.57 + 8.5i along c.", "These values are from the mean of the spectra on several k-meshes, whose plasma energies are 4.5, 4.5 and 4.6 eV."]}], "notes_on_the_results": {"notes": ["The free electrons' plasma energy is 4.60 eV (4.4 along a, 5.3 along b and 4.0 along c). The plasmon is given for light polarised along b, where the crystal conducts best. That polarisation's ε₁ first rises through zero at 0.92 eV, but with an ε₂ of 36 that is too damped to count as a plasmon. The lowest zero that is sharp, or has little loss, is the plasmon at 13.45 eV.", "Up to 8 eV, the mean ε₂ of the transitions between bands has a local peak of 37 at 1.6 eV. For light polarised along b, the ε₂ of the transitions between bands is already over 1 at 0.3 eV, the lowest energy that is looked at, so no onset is given. A clear window, in which it stays under 1 just above the plasmon, is looked for only where the plasmon lies under 5 eV.", "At 633 nm, by axis, ε is −3.8 + 14i along a, −17 + 48i along b and −1.6 + 19i along c. Depending on the polarisation, it reflects 54% along a, 73% along b and 55% along c, a contrast of 18 points by the unrounded values.", "The absorption of a small sphere of it in water has no strong, clear peak between 0.5 and 5 eV, but rises to 60 μm² per μm³ by 5 eV. The sphere's plasmon needs ε₁ near −3.5 and a small ε₂.", "From 2.12 eV to 2.73 eV, ε₁ is negative for one polarisation and positive for another, and that is the widest of several such stretches. But to count as hyperbolic it has to be larger in size than ε₂ in both, and no such range is 0.05 eV wide. Within that stretch it comes nearest at 2.32 eV, where ε is 2.2 + 15i along a, −23 + 26i along b and −0.37 + 17i along c.", "The remaining notes are on the crystal's structure and ground state.", "The crystal lies 24 meV per atom above another structure of this formula, one from our own calculations in space group P-62m."]}, "run_times": {"this_property": ["Our DFT code, r²SCAN single point with independent-particle optics (6 atoms, 600 k-points, 94 bands, k·p interpolation between the k-points): 2.1 min on 4 vCPUs (Intel Xeon)."]}}